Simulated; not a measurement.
{"formula": "LaHfAu2Ga2", "space_group": "P-6m2", "property": "plasma frequency and Fermi velocity", "method": {"name": "r²SCAN", "program": "The DFT code and BoltzTraP2 26.3.1", "known_error": "In our tests on 28 metals, its plasma frequencies missed the measured ones by 13% in the median and were mostly too high, most of all in the magnets Fe and FeSn, at 1.7 and 2.6 times the measured."}, "notes": ["BoltzTraP2 interpolated the bands from 336 irreducible k-points. The sums over the Fermi surface are at 300 K, without spin–orbit coupling. The plasma frequency is Drude's, unscreened. All electrons are taken to have one mean free path λ, which isn't calculated. Correlations that make electrons heavier are left out.", "These are the figures of the magnetic order that is given, and can change much with that order."], "caution": "The crystal's structure or ground state is in some doubt; see the notes after the results.", "values": {"plasma_frequency_eV": 3.34, "rms_fermi_velocity_1e5_m_per_s": 4.58, "resistivity_times_mean_free_path_1e-16_ohm_m2": 24.8, "lowest_plasma_frequency_eV": 2.24, "highest_plasma_frequency_eV": 3.77, "resistivity_times_mean_free_path_along_best_axis_1e-16_ohm_m2": 22.1, "resistivity_times_mean_free_path_along_worst_axis_1e-16_ohm_m2": 32.7, "spin_polarisation_of_current_percent": -4}, "structure": {"cell": {"a": 4.439, "c": 7.365}, "sites": [["La", "1a", 0, 0, 0], ["Hf", "1b", 0, 0, 0.5], ["Au", "2h", "1/3", "2/3", 0.2979], ["Ga", "2i", "2/3", "1/3", 0.2962]], "relaxed_in": "r²SCAN", "starting_structure": "a calculated one from the Open Quantum Materials Database"}, "ground_state": {"method": "r²SCAN", "program": "dft", "energy_above_hull_meV_per_atom": 14, "magnetic_order": "ferromagnetic"}, "notes_on_the_results": {"notes": ["The plasma frequency is 3.77 eV in the ab plane and 2.24 along c, with a root mean square of 3.34.", "The resistivity times λ is 22.1 × 10⁻¹⁶ Ω m² in the ab plane and 32.7 along c, with a harmonic mean of 24.8.", "The mean plasma frequency is 2.31 eV for the majority spin and 2.41 eV for the minority spin, which add in squares. In these sums the two spins have 0.24 and 0.19 states per eV and atom, with root-mean-square velocities of 4.26 and 4.94 × 10⁵ m/s. With one relaxation time, the current's spin polarisation is 4%, in favour of the minority spin.", "The remaining notes are on the crystal's structure and ground state.", "DFT often gives a metal weak moments that the real one lacks, so this one's may not be real."]}, "run_times": {"this_property": ["r²SCAN single point with band energies (6 atoms, 968 k-points, bands at 64 k-points, spin-polarised): 40 s on 4 vCPUs (AMD EPYC).", "r²SCAN single point with band energies, 4 runs (6 atoms, 968 k-points, spin-polarised): from 19 s (bands at 135 k-points) to 31 s (bands at 320 k-points) on 16 vCPUs (AMD EPYC), summing to 1.8 min.", "BoltzTraP2, band interpolation and Boltzmann transport, 3 runs (6 atoms, 8 bands): from 9 s (64 irreducible k-points) to 11 s (336 irreducible k-points) on 4 vCPUs (AMD EPYC), summing to 29 s.", "Together these used 33 vCPU-minutes."]}}